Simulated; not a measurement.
{"fragment": "OOH", "formula": "HO2", "covered_by": "CH3*, 6 in the cell, or 5.9 a nm²", "face": "Ru(0001)", "about": "Part of a network of reactions for the thermal atomic layer deposition of Ru on itself. The slab was cut from the crystal at rev-vdW-DF2's lattice (a = 2.711, c = 4.276 Å), and is 6.4 Å thick, with its lowest 50% of atoms held. In rev-vdW-DF2's tests of this slab with Cl, CO and an adatom, a finer k-mesh than the energies' moved an energy of adsorption by up to 0.01 eV (0.5%), a wider cell (where the site was the same) by 0.01 eV (0.6%), and more held layers by 0.07 eV (3.3%), where the percentages are of those energies' mean size.", "method": "Plane-wave PAW DFT in our DFT code. rev-vdW-DF2 made the structures and vibrations, from starts that learned potentials proposed, and r²SCAN+rVV10, optB88-vdW and RPBE are single points on those structures. optB88-vdW is close kin to rev-vdW-DF2, so their agreement shows little. RPBE has no dispersion, so it binds large fragments too weakly, to the slab and to each other. A star marks what is adsorbed. Energies are electronic, with no zero-point energy unless they say so. PET-MAD ran with D3 dispersion. The slab is Ru64, with its lowest 32 atoms held, in a cell of 1.02 nm² by 22.5 Å, with a dipole correction. Its k-mesh is 2×2 shifted for structures and 3×3 shifted for energies, which are extrapolated from a Gaussian smearing of 0.2 eV. Each energy had a search for lower electronic states. rev-vdW-DF2's also tested for a magnet, and the other methods have spin only where it found one. In a bond or a structure the slab's atoms are marked (s) and the layer's (l), and z is from the slab's highest atom under the layer alone. Atoms count as bonded within 1.22 times the sum of their covalent radii plus 0.1 Å, and hollows of different stacking aren't told apart. Wavenumbers are with the slab held still, so by the reduced mass the stretch of a bond to one of its atoms is too low, by up to about half where that atom is much the lighter. The layer is held still too, so the stretch of a heavy atom's bond to one of its light atoms can be several times too low. The layer's copies are spectators, and whatever the equation names is added to them. Every structure has that same count, which stay whole on the slab but are arranged anew, and its energy is taken against the layer alone, as its own search arranged it, which needn't be the lowest way. What is added can squeeze the spectators into the rest of a small cell, which can cost more than on a wide face at this coverage. Only a metal atom that is added, bare or in a complex, may bond to spectators, and not if one of its ligands is their like. Any other bond to one counts as another species, and so as another step. Whether such a layer would form, or last at a process's temperature, isn't tested here.", "the_layer_alone_in_rev-vdW-DF2": {"copies_by_their_bonds": {"C to 3 Ru": 4, "C to 2 Ru": 2}}, "known_errors": ["Against 9 binding energies of H, O and small molecules on Ru, Rh and Ir, derived from measurements, the mean absolute error was 0.33 eV (29% of the mean size) in rev-vdW-DF2, 0.49 (43%) in r²SCAN+rVV10, 0.33 (29%) in optB88-vdW and 0.29 (25%) in RPBE. In rev-vdW-DF2, all of them were too strong. RPBE's error is mostly that of NH₃ and two alkanes, which it binds too weakly or not at all. In rev-vdW-DF2, 7 differences between them of over 0.2 eV (0.61 on average) were 25% off, and 100% had the right sign. So rev-vdW-DF2 missed our pass mark (0.2 eV and 25%, with differences under 50% off and 85% right in sign). Trends between faces are barely tested. No measured case had a halogen, a precursor or a large ligand, or was on Mo or a compound.", "That check is of clean faces. Among spectators only two values were checked, water's binding among O on Ru and CO's barrier to burning among O on Rh (with 0.44 of a layer, against the measured 0.5), and the mean absolute error was 0.18 eV (20% of the mean size) in rev-vdW-DF2, 0.33 (37%) in r²SCAN+rVV10, 0.18 (21%) in optB88-vdW and 0.27 (30%) in RPBE. These are too few for a pass.", "A lower arrangement may exist. A fragment that is no step's reactant has seldom had such a start.", "Of 161 random states and tops on covered faces, a search twice as long from another seed found one lower by over 0.1 eV for 29 (18%), by 1.12 eV at most, and only a higher one for 25. It found one for 1 of the 2 that had none.", "In 14 random cases with no spin in the narrower cells, VASP's r²SCAN+rVV10 gave the saddles' heights over their two ends within 0.008 eV of this program's on average (1.0% of their mean size), and 0.04 eV at worst."], "search": "The learned potential PET-MAD relaxed 72 starts, and then 32 changes to the lowest. One more had DFT's state on the clean face, held while the spectators settled. Some were set aside, as it broke up (46 starts); a spectator broke up (16 starts). Another learned potential relaxed the lowest again. DFT relaxed 6 of the proposed structures.", "reaction": "2 H2O(g) → OOH* + 1.5 H2(g)", "its_energy_eV": {"covered": {"rev-vdW-DF2": 3.06, "r²SCAN+rVV10": 3.26, "optB88-vdW": 2.86, "RPBE": 3.71, "range": "0.85 eV, 26% of their mean size (0.40 eV without RPBE)", "signs": "agree"}, "clean": {"rev-vdW-DF2": 2.63, "r²SCAN+rVV10": 2.83, "optB88-vdW": 2.52, "RPBE": 3.23}}, "rise_from_the_clean_face_eV": {"rev-vdW-DF2": 0.43, "r²SCAN+rVV10": 0.42, "optB88-vdW": 0.35, "RPBE": 0.48, "range": "0.13 eV, 31% of their mean size (0.08 eV without RPBE)", "signs": "agree"}, "in_rev-vdW-DF2": {"bonded": "O to 1 Ru", "bonded_on_the_clean_face": "O to 3 Ru", "bonds_to_the_slab_Å": {"O1–Ru(s)": [1.97]}, "own_bonds_Å": {"O1–O2": 1.52, "O2–H3": 0.98}, "bader_charge_e": -0.58, "bader_charges_e": {"O1": -0.51, "O2": -0.61, "H3": 0.54}, "work_function_eV": {"the_layer_alone": 3.84, "with_it": 3.93}, "wavenumbers_cm-1": "90 104 146 191 233 395 573 1211 3610", "to_the_nearest_spectators_Å": ["O2–H(l) 2.28", "O1–H(l) 2.31", "O2–H(l) 2.35"], "structure_Å": "O1 0.00 0.00 1.98; O2 -0.13 -1.19 2.92; H3 -0.02 -0.70 3.76; Ru(s) -0.07 -0.30 0.04; H(l) -1.88 -2.40 2.09; H(l) 0.07 2.28 2.36; H(l) 1.71 -2.39 2.08"}, "doubts": ["Some of these results are doubtful; see the notes after them."], "notes_on_the_results": {"doubts": ["In rev-vdW-DF2 5 of 6 starts of OOH* didn't stay as they were. The lowest of those became OH* + O*, 3.26 eV below the given state, which may be short-lived.", "OOH* on the clean face has no bond to the surface, but a Bader charge of -0.75 e in rev-vdW-DF2. The energy of such a transfer of charge depends on the cell's area, and these functionals tend to overstate it.", "In rev-vdW-DF2 1 of 3 starts of OOH* on the clean face didn't stay as they were. The lowest of those became OH* + O*, 3.61 eV below the given state, which may be short-lived."]}, "run_times": ["a search for a fragment's layers with the learned potential PET-MAD (120 atoms): 2,572 s on 16 vCPUs (AMD EPYC).", "anneals by molecular dynamics, and relaxations with a learned potential, and not DFT (88 atoms): 100 s on one shared H100.", "relaxations with a learned potential, and not DFT, 2 runs (88 to 91 atoms): 1 to 2 s each on one shared H100.", "rev-vdW-DF2 relaxation of a slab in our DFT code, 10 runs (88 to 91 atoms): 51 to 339 s each on 16 vCPUs (AMD EPYC, Intel Xeon).", "rev-vdW-DF2 single point on a slab in our DFT code, with a search for lower electronic states, 3 runs (88 to 91 atoms): 33 to 692 s each on 16 vCPUs (AMD EPYC, Intel Xeon).", "a search for a fragment's poses with the learned potential PET-MAD (67 atoms): 261 s on 16 vCPUs (AMD EPYC).", "a search for a fragment's poses among spectators with the learned potential PET-MAD (91 atoms): 1,025 s on 16 vCPUs (Intel Xeon).", "a search for spectators' places around a held fragment with the learned potential PET-MAD (91 atoms): 261 s on 16 vCPUs (Intel Xeon).", "r²SCAN+rVV10 single point on a slab in our DFT code, with a search for lower electronic states, 2 runs (88 to 91 atoms): 124 to 348 s each on 16 vCPUs (AMD EPYC, Intel Xeon).", "optB88-vdW single point on a slab in our DFT code, with a search for lower electronic states, 2 runs (88 to 91 atoms): 43 to 57 s each on 16 vCPUs (AMD EPYC).", "RPBE single point on a slab in our DFT code, with a search for lower electronic states, 2 runs (88 to 91 atoms): 45 to 46 s each on 16 vCPUs (AMD EPYC).", "rev-vdW-DF2 force constants of an adsorbate by finite differences in our DFT code (91 atoms): 264 s on 16 vCPUs (AMD EPYC)."]}